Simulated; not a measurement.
{"formula": "Mg3Ir4Al7", "space_group": "C2/m", "property": "Mössbauer parameters", "of": {"nucleus": "193Ir"}, "method": {"name": "r²SCAN", "program": "dft", "known_error": "These runs use's own PAW data, which differ from the ground state's."}, "notes": ["Spin–orbit coupling is left out, which can move the gradients at and beside Ir. In our tests it moved some heavy elements' by next to nothing, and Bi's in Bi₂Se₃ by over half."], "structure": {"cell": {"a": 13.022, "b": 4.317, "c": 10.015, "beta": 124.74}, "sites": [["Mg", "2a", 0, 0, 0], ["Mg", "4i", 0.3357, 0, 0.2702], ["Ir", "4i", 0.0737, 0, 0.7984], ["Ir", "4i", 0.2465, 0, 0.6799], ["Al", "2c", 0, 0, 0.5], ["Al", "4i", 0.1823, 0, 0.3903], ["Al", "4i", 0.3117, 0, 0.971], ["Al", "4i", 0.4609, 0, 0.7595]], "relaxed_in": "r²SCAN", "starting_structure": "a calculated one from the Alexandria database"}, "values": {"sites": {"Ir1": {"isomer_shift_mm_per_s": 0.55, "quadrupole_splitting_mm_per_s": -1.27, "Vzz_1e21_V_per_m2": -7.63, "asymmetry": 0.71, "Vzz_axis": "at 59° to its shortest bond (to Al)"}, "Ir2": {"isomer_shift_mm_per_s": 1.07, "quadrupole_splitting_mm_per_s": -2.01, "Vzz_1e21_V_per_m2": -12.8, "asymmetry": 0.36, "Vzz_axis": "at 45° to its shortest bond (to Al)"}}, "mean_isomer_shift_mm_per_s": 0.81}, "ground_state": {"method": "r²SCAN", "program": "dft", "energy_above_hull_meV_per_atom": 75, "magnetic_order": "none"}, "notes_on_the_results": {"notes": ["The parameters are for atoms at rest. Velocities are for the γ ray of 73 keV. The splitting has the sign of eQVzz, for the ground level's tabulated quadrupole moment Q of +751 mb (Stone, IAEA, INDC(NDS)-0833, 2021). A site's number counts its element's sites in the structure's order.", "By Löwdin's projections in the DFT code, Ir1's d orbitals hold 8.32 electrons, and dxy + dx²−y² − (dxz + dyz)/2 − dz² is 0.00, with z along the axis of Vzz; Ir2's d orbitals hold 8.40 electrons, and dxy + dx²−y² − (dxz + dyz)/2 − dz² is +0.10, with z along the axis of Vzz. These counts move charge from anions to cations, so they compare only between sites with like neighbours, and to about 0.03 electron. A positive imbalance makes Vzz more positive, but uneven p orbitals, which aren't counted, often outweigh it.", "The isomer shift is against Ir metal, from the density at the nucleus by a straight line that is fitted to the measured shifts of 7 sites. So few sites make the known error itself unsure, and five of them are complex ions, which we calculated in salts of our own choice."]}, "run_times": {"this_property": ["r²SCAN single point with electric field gradients (14 atoms, 882 k-points): 2.5 min on 4 vCPUs (Intel Xeon).", "r²SCAN single point with electric field gradients on a coarser k-mesh as a check (14 atoms, 432 k-points): 34 s on 4 vCPUs (Intel Xeon).", "r²SCAN single point (14 atoms, 432 k-points): 15 s on 16 vCPUs (AMD EPYC).", "Together these used 16 vCPU-minutes."]}}